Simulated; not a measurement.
{"formula": "FrRaNbSe4", "space_group": "P2_1/m", "property": "electric field gradients and quadrupole couplings", "method": {"name": "r²SCAN+rVV10", "program": "dft", "known_error": "In our tests on 74 crystals, 83 quadrupole couplings of various elements lay typically 10% from the measured ones, and within 25% four times in five, though small ones can be far off."}, "notes": ["The gradients are for atoms at rest. Vzz is the tensor's principal value of largest size. A coupling is the size of eQVzz/h, for the isotope's tabulated quadrupole moment Q (Stone, IAEA, INDC(NDS)-0833, 2021). A site's number counts its element's sites in the structure's order.", "We haven't compared a gradient at Fr and Ra with measurement, so the known error doesn't cover it.", "The values leave out spin–orbit coupling.", "The remaining notes are on the crystal's structure and ground state.", "Nearly all the compounds of Fr and Ra from which the hull is built are copies of like elements' compounds, so a missing competing phase is likelier than usual.", "The gap in r²SCAN+rVV10 is typically 20 to 30% too narrow, by our tests."], "caution": "Some of these results are doubtful; see the notes after them.", "structure": {"cell": {"a": 7.044, "b": 7.361, "c": 10.437, "beta": 110.61}, "sites": [["Fr", "2e", 0.1563, 0.25, 0.4079], ["Ra", "2e", 0.2849, 0.25, 0.9735], ["Nb", "2e", 0.6657, 0.25, 0.7902], ["Se", "2e", 0.8432, 0.25, 0.036], ["Se", "2e", 0.896, 0.25, 0.6688], ["Se", "4f", 0.4485, 0.5097, 0.7367]], "relaxed_in": "r²SCAN+rVV10", "starting_structure": "a guess, made by putting other elements into another crystal's structure, with its cell estimated from like compounds, by learned potentials and a fit to DFT's volumes"}, "values": {"sites": {"Fr": {"Vzz_1e21_V_per_m2": 7.28, "asymmetry": 0.53}, "Ra": {"Vzz_1e21_V_per_m2": -14.5, "asymmetry": 0.9}, "Nb": {"Vzz_1e21_V_per_m2": -3.31, "asymmetry": 0.37, "Vzz_axis": "at 18° to its shortest bond (to Se)", "isotope": "93Nb", "quadrupole_coupling_size_MHz": 25.6, "highest_NQR_line_MHz": 4.22}, "Se1": {"Vzz_1e21_V_per_m2": -1.22, "asymmetry": 0.13}, "Se2": {"Vzz_1e21_V_per_m2": 3.53, "asymmetry": 0.18}, "Se3": {"Vzz_1e21_V_per_m2": -2.2, "asymmetry": 0.43}}}, "ground_state": {"method": "r²SCAN+rVV10", "program": "dft", "energy_above_hull_meV_per_atom": 0, "magnetic_order": "none"}, "notes_on_the_results": {"notes": ["By Löwdin's projections, Nb's d orbitals hold 3.95 electrons, and dxy + dx²−y² − (dxz + dyz)/2 − dz² is −0.09, with z along the axis of Vzz. These counts move charge from anions to cations, so they compare only between sites with like neighbours, and to about 0.03 electron. A positive imbalance makes Vzz more positive, but uneven p orbitals, which aren't counted, often outweigh it.", "Where the asymmetry is near 1, Vzz's sign and axis say little."]}, "run_times": {"this_property": ["r²SCAN+rVV10 single point with electric field gradients (14 atoms, 72 k-points): 26 s on 16 vCPUs (Intel Xeon).", "r²SCAN+rVV10 single point (14 atoms, 72 k-points): 15 s on 16 vCPUs (AMD EPYC).", "Together these used 11 vCPU-minutes."]}}